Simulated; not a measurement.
{"material": "amorphous Si₀.₆Ho₀.₄O₁.₈ on 4H-SiC", "family": "amorphous insulators on GaN and silicon carbide", "design": {"channel": "4H-SiC", "host": "Si", "guest": "Ho", "share": 0.4, "nitrogen": 0}, "what": "one cell of amorphous Si₀.₆Ho₀.₄O₁.₈", "formula": "Ho16O72Si24", "method": "Quenched from the melt with the learned potential PET-MAD, which also gave the vibrations, and relaxed with its cell in r²SCAN (our DFT code). The gap with vibrations is from one snapshot, so its difference from the gap at rest is noisy. A gap is at Γ. It passes over one filled level for every 20 anions, and up to as many empty ones that are spread over fewer than ten atoms. The optical permittivity is from r²SCAN in VASP.", "check_against_measurements": {"summary": "Barriers for holes were compared with 18 photoemission values from three groups, mostly of simple oxides on GaN. A change of insulator within one group's values was 0.63 eV off, against 1.03 eV for predicting no change, but among the metal oxides alone it was hardly better than predicting no change. Barriers for electrons failed the same check (1.6 eV off, no better than no change), and oxynitrides, the interface's own dipole and the other properties are unchecked.", "properties": {"barrier for holes": {"bar": "missed, with an error in a change of 0.63 eV, where 0.5 was allowed and predicting no change gives 1.03", "least_change_taken_as_resolved": "0.65 eV"}}, "failed": {"barrier for electrons": "an error in a change of 1.63 eV, against a bar of 0.50 and 1.60 for predicting no change"}}, "known_limit": "Against 12 measured cases on GaN and SiC, ten of this method's conduction edges were within about 0.8 eV, as often high as low. MgO's was about 3 eV too low, and that of an oxide of Al and Ti 1.5 eV too high. So a change in the barrier for electrons between insulators was no better than predicting none. Where our DFT code holds a lanthanide's 4f shell in the core, it uses pslibrary's PAW files with an added f projector. That projector was set by agreement with VASP, so a repeat in VASP isn't wholly independent.", "caveats": ["The learned potential treated Ho as Y. DFT has Ho with its 4f shell in the core, so the edges leave out any 4f levels.", "By our own rule, a cell is partly crystallised if its cations' strongest Bragg peak is over half a perfect crystal's. Glassy ones have 0.15 to 0.4 of it, and some lie between.", "The hybrid's gaps of these glasses can miss those of real films by about 2 eV either way. Silica's is 9.9 eV against a measured 8.9 (Afanas'ev and Stesmans, 2000), and MgO's barriers on GaN are 2.3 eV for holes and 0.1 for electrons, against a measured 1.2 and 2.8 (Supardan and colleagues, 2019)."], "quench_ps": 13.8, "partly_crystallised": false, "density_g_cm3": 4.794, "optical_permittivity_zz": 2.776, "gap_ev": {"r2scan": 4.896, "hse06": 6.012, "dielectric_dependent_pbe0": 7.829, "dielectric_dependent_pbe0_with_vibrations": 7.71}, "cations": {"Ho": {"anions_around": 7.0, "median_bond_angstrom": 2.325}, "Si": {"anions_around": 4.0, "median_bond_angstrom": 1.626}}, "largest_force_left_ev_angstrom": 0.042, "structure_from_learned_potential": {"lattice_angstrom": [[11.65, 0.0, 0.0], [0.0, 11.65, 0.0], [0.0, 0.0, 11.65]], "sites_fractional": [["O", 0.2636, 0.1447, 0.2004], ["O", 0.1925, 0.7288, 0.006], ["O", 0.353, 0.954, 0.3009], ["O", 0.8999, 0.5322, 0.4381], ["Si", 0.5001, 0.855, 0.8259], ["Si", 0.8556, 0.2713, 0.442], ["Ho", 0.7085, 0.4632, 0.874], ["Si", 0.4959, 0.6254, 0.4872], ["O", 0.2318, 0.2769, 0.8395], ["O", 0.0129, 0.6992, 0.5193], ["O", 0.3738, 0.8427, 0.7799], ["Si", 0.402, 0.3136, 0.6075], ["O", 0.3283, 0.3515, 0.266], ["O", 0.7673, 0.8563, 0.9875], ["O", 0.9561, 0.9708, 0.5168], ["Si", 0.1239, 0.7836, 0.4998], ["Ho", 0.7435, 0.4719, 0.5658], ["O", 0.1322, 0.5475, 0.8136], ["O", 0.1491, 0.4914, 0.424], ["Ho", 0.2742, 0.4588, 0.905], ["O", 0.3787, 0.5663, 0.4333], ["Ho", 0.8742, 0.2563, 0.7421], ["O", 0.0803, 0.9132, 0.0907], ["Si", 0.173, 0.2327, 0.7142], ["O", 0.297, 0.921, 0.0216], ["O", 0.2721, 0.2677, 0.6237], ["Si", 0.1885, 0.6374, 0.1157], ["O", 0.6744, 0.5373, 0.0451], ["O", 0.3842, 0.5851, 0.823], ["O", 0.5244, 0.7455, 0.4236], ["O", 0.8246, 0.1372, 0.4572], ["O", 0.7167, 0.9994, 0.2283], ["O", 0.9474, 0.9587, 0.2742], ["Ho", 0.6916, 0.7339, 0.7132], ["O", 0.2173, 0.5823, 0.6122], ["O", 0.1319, 0.8743, 0.859], ["O", 0.3084, 0.647, 0.1797], ["O", 0.4175, 0.4392, 0.6647], ["O", 0.896, 0.4729, 0.7654], ["Si", 0.2462, 0.2849, 0.178], ["Si", 0.8512, 0.7756, 0.9094], ["Si", 0.6793, 0.3509, 0.2914], ["O", 0.559, 0.7382, 0.8747], ["Si", 0.8354, 0.1848, 0.9867], ["O", 0.6998, 0.2325, 0.2229], ["O", 0.8497, 0.754, 0.364], ["O", 0.6613, 0.1598, 0.8026], ["O", 0.4949, 0.233, 0.6702], ["Si", 0.2447, 0.5773, 0.475], ["O", 0.7251, 0.3321, 0.4233], ["Si", 0.5928, 0.2704, 0.7631], ["Ho", 0.6292, 0.7345, 0.0512], ["Si", 0.7786, 0.5448, 0.1386], ["O", 0.0863, 0.1005, 0.3637], ["O", 0.1458, 0.8311, 0.6282], ["O", 0.1636, 0.5171, 0.045], ["O", 0.7952, 0.6659, 0.5742], ["Si", 0.4028, 0.0078, 0.0012], ["Ho", 0.0199, 0.4546, 0.2803], ["O", 0.6127, 0.5546, 0.7327], ["Si", 0.8853, 0.6684, 0.4658], ["Si", 0.7433, 0.1147, 0.1644], ["O", 0.8932, 0.1094, 0.8861], ["Ho", 0.0606, 0.0998, 0.1761], ["O", 0.5504, 0.7964, 0.2013], ["O", 0.9056, 0.5003, 0.1017], ["O", 0.4516, 0.1655, 0.317], ["Si", 0.4366, 0.3024, 0.3386], ["O", 0.7273, 0.9354, 0.5058], ["O", 0.7858, 0.6573, 0.8691], ["O", 0.1327, 0.14, 0.0009], ["Si", 0.3807, 0.072, 0.2415], ["Ho", 0.2389, 0.7226, 0.7621], ["O", 0.8626, 0.8492, 0.7894], ["O", 0.9308, 0.3049, 0.335], ["Ho", 0.95, 0.792, 0.1799], ["O", 0.5503, 0.358, 0.8616], ["O", 0.1301, 0.1045, 0.717], ["O", 0.4231, 0.322, 0.473], ["Si", 0.2461, 0.1952, 0.9552], ["Ho", 0.68, 0.8511, 0.3419], ["Si", 0.0217, 0.9847, 0.39], ["Ho", 0.7279, 0.0024, 0.8467], ["Ho", 0.9859, 0.5466, 0.9305], ["Ho", 0.0452, 0.4869, 0.6321], ["O", 0.2904, 0.3024, 0.0426], ["O", 0.0645, 0.3171, 0.704], ["O", 0.2301, 0.7143, 0.4388], ["O", 0.7831, 0.6833, 0.1623], ["Ho", 0.3862, 0.7737, 0.2902], ["O", 0.4521, 0.0536, 0.122], ["O", 0.7107, 0.1204, 0.024], ["Si", 0.8245, 0.0248, 0.5399], ["O", 0.1137, 0.3106, 0.1927], ["O", 0.7017, 0.3423, 0.7022], ["O", 0.6031, 0.8989, 0.7399], ["O", 0.8923, 0.3306, 0.5626], ["Ho", 0.0269, 0.9564, 0.7227], ["O", 0.0775, 0.6538, 0.2011], ["O", 0.5105, 0.9474, 0.935], ["O", 0.5972, 0.5356, 0.4836], ["O", 0.1078, 0.8752, 0.3995], ["Si", 0.472, 0.5556, 0.7188], ["O", 0.4632, 0.6595, 0.6227], ["O", 0.9603, 0.7305, 0.9801], ["Si", 0.1688, 0.8684, 0.9936], ["O", 0.8424, 0.0622, 0.6741], ["O", 0.8816, 0.1561, 0.1205], ["O", 0.7441, 0.464, 0.2467], ["O", 0.8287, 0.3134, 0.9362], ["O", 0.3551, 0.1148, 0.9263], ["O", 0.5442, 0.3739, 0.2911]]}, "structure_after_r2scan": {"lattice_angstrom": [[11.493, -0.371, 0.083], [-0.371, 11.85, 0.045], [0.083, 0.045, 11.369]], "sites_fractional": [["O", 0.2692, 0.1398, 0.1931], ["O", 0.1937, 0.7333, 0.9954], ["O", 0.3594, 0.956, 0.3048], ["O", 0.8947, 0.5271, 0.4776], ["Si", 0.4991, 0.844, 0.835], ["Si", 0.8716, 0.2805, 0.4415], ["Ho", 0.6876, 0.4244, 0.8827], ["Si", 0.509, 0.6242, 0.4919], ["O", 0.251, 0.2613, 0.8212], ["O", 0.0161, 0.6949, 0.536], ["O", 0.3727, 0.8366, 0.7841], ["Si", 0.3865, 0.314, 0.6003], ["O", 0.3348, 0.3512, 0.2517], ["O", 0.7552, 0.8569, 0.9864], ["O", 0.9539, 0.9753, 0.5202], ["Si", 0.1242, 0.7873, 0.4991], ["Ho", 0.7414, 0.4608, 0.5868], ["O", 0.101, 0.5734, 0.8143], ["O", 0.1498, 0.5034, 0.4158], ["Ho", 0.2252, 0.4526, 0.8822], ["O", 0.3829, 0.5818, 0.4326], ["Ho", 0.891, 0.2521, 0.7425], ["O", 0.0862, 0.9095, 0.0981], ["Si", 0.162, 0.249, 0.7092], ["O", 0.303, 0.9251, 0.0279], ["O", 0.2517, 0.2617, 0.5995], ["Si", 0.2065, 0.6443, 0.1086], ["O", 0.686, 0.5262, 0.0442], ["O", 0.3575, 0.5763, 0.8276], ["O", 0.5483, 0.7434, 0.4306], ["O", 0.8419, 0.1454, 0.4497], ["O", 0.7021, 0.0169, 0.2427], ["O", 0.9181, 0.9388, 0.2773], ["Ho", 0.6685, 0.7114, 0.7209], ["O", 0.2164, 0.5905, 0.6131], ["O", 0.1361, 0.8876, 0.8577], ["O", 0.3277, 0.6733, 0.1709], ["O", 0.3912, 0.4309, 0.6742], ["O", 0.8675, 0.475, 0.7525], ["Si", 0.2556, 0.2758, 0.1635], ["Si", 0.8513, 0.7915, 0.9116], ["Si", 0.6904, 0.3572, 0.3004], ["O", 0.5417, 0.7255, 0.8877], ["Si", 0.8367, 0.1873, 0.9905], ["O", 0.71, 0.2474, 0.2225], ["O", 0.8595, 0.7357, 0.3702], ["O", 0.6112, 0.1159, 0.7898], ["O", 0.4783, 0.2332, 0.6545], ["Si", 0.2466, 0.5897, 0.473], ["O", 0.7365, 0.3319, 0.4338], ["Si", 0.5771, 0.2377, 0.7572], ["Ho", 0.629, 0.7211, 0.056], ["Si", 0.7879, 0.5459, 0.1418], ["O", 0.0829, 0.0829, 0.3447], ["O", 0.1501, 0.847, 0.6237], ["O", 0.1835, 0.5162, 0.055], ["O", 0.7874, 0.6693, 0.5887], ["Si", 0.4163, 0.0093, 0.0017], ["Ho", 0.0538, 0.4522, 0.2448], ["O", 0.5924, 0.5305, 0.7586], ["Si", 0.8827, 0.6627, 0.484], ["Si", 0.7378, 0.1253, 0.1713], ["O", 0.8883, 0.1131, 0.888], ["Ho", 0.0615, 0.0907, 0.1588], ["O", 0.5683, 0.8005, 0.2046], ["O", 0.9158, 0.5088, 0.0985], ["O", 0.4488, 0.1738, 0.3227], ["Si", 0.438, 0.3088, 0.3339], ["O", 0.7267, 0.945, 0.4974], ["O", 0.7884, 0.6714, 0.8636], ["O", 0.1467, 0.1258, 0.9843], ["Si", 0.3853, 0.0746, 0.2431], ["Ho", 0.2238, 0.7289, 0.7682], ["O", 0.8775, 0.8713, 0.7962], ["O", 0.9437, 0.3272, 0.3311], ["Ho", 0.9654, 0.7761, 0.1906], ["O", 0.5416, 0.3151, 0.8672], ["O", 0.0699, 0.144, 0.7076], ["O", 0.4146, 0.3428, 0.4663], ["Si", 0.2659, 0.1868, 0.9411], ["Ho", 0.7082, 0.8554, 0.3355], ["Si", 0.0081, 0.9726, 0.3833], ["Ho", 0.724, 0.9997, 0.843], ["Ho", 0.9434, 0.566, 0.9107], ["Ho", 0.0345, 0.4985, 0.6172], ["O", 0.3008, 0.2974, 0.0266], ["O", 0.0877, 0.3588, 0.7366], ["O", 0.2335, 0.7256, 0.4381], ["O", 0.7892, 0.6822, 0.161], ["Ho", 0.4062, 0.7836, 0.2988], ["O", 0.4642, 0.0621, 0.1233], ["O", 0.7054, 0.1293, 0.0274], ["Si", 0.8243, 0.0356, 0.5373], ["O", 0.1203, 0.2947, 0.1742], ["O", 0.7007, 0.3094, 0.7092], ["O", 0.6084, 0.8772, 0.7444], ["O", 0.9177, 0.3281, 0.5674], ["Ho", 0.0303, 0.9637, 0.7199], ["O", 0.0958, 0.6516, 0.2014], ["O", 0.5181, 0.9396, 0.9405], ["O", 0.5993, 0.5289, 0.4975], ["O", 0.0867, 0.8619, 0.3893], ["Si", 0.4539, 0.5446, 0.7298], ["O", 0.4748, 0.6507, 0.6339], ["O", 0.9559, 0.7434, 0.9855], ["Si", 0.1736, 0.8719, 0.9939], ["O", 0.8311, 0.0739, 0.6737], ["O", 0.8838, 0.1568, 0.1246], ["O", 0.758, 0.4737, 0.2599], ["O", 0.8377, 0.3136, 0.9364], ["O", 0.374, 0.1097, 0.9181], ["O", 0.5551, 0.3784, 0.2918]]}, "run_times": ["r²SCAN and HSE06 on the channel's crystal in our DFT code (8 atoms): 8 s on 16 vCPUs (Intel Xeon).", "melt, quench and vibrations of the glass with PET-MAD, 6 runs (112 atoms): 2,403 to 2,603 s each on 4 vCPUs (AMD EPYC).", "r²SCAN relaxation of the glass in our DFT code, 6 runs (112 atoms): 119 to 552 s each on 16 vCPUs (AMD EPYC, Intel Xeon).", "levels of the glass in our DFT code, once with HSE06 and twice with dielectric-dependent PBE0, 6 runs (112 atoms): 223 to 451 s each on 16 vCPUs (AMD EPYC, Intel Xeon).", "melt and quench of the insulator on the channel with PET-MAD, 10 runs (278 atoms): 1,169 to 2,249 s each on 16 vCPUs (AMD EPYC).", "r²SCAN relaxation of the stack in our DFT code, 10 runs (374 atoms): 228 to 746 s each on 16 vCPUs (Intel Xeon)."]}